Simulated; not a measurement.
{"formula": "HfZrMnFe", "space_group": "F-43m", "property": "relaxed structure and formation energy", "method": {"name": "r²SCAN", "program": "dft", "known_error": "On magnetic metals in our tests, it missed measured formation enthalpies by 0.08 eV per atom and volumes by 2% on average. Its competing phases and elements may have used any of our builds. Put on one zero, their energies agreed within 0.13 meV per atom in nine of ten, but about one magnetic run in fifty ended in another state."}, "notes": ["A learned potential took the relaxation's first steps, and DFT finished it. No distortion of lower symmetry was looked for, except any that an order of spins or orbitals brings, so the crystal may be unstable against one.", "The values with spin–orbit coupling rest on a further run, with no atom moved and the spins started along c. All the others leave it out.", "The hull is built from a list of measured and predicted phases of these elements, in the same method. Most of those were relaxed by a learned potential and then loosely by DFT, which in a few left the potential's cell as it was.", "In our tests the cohesive energies of 22 transition metals missed by 0.4 eV per atom on average, and a compound carries its elements' errors in proportion.", "The states at the Fermi level are averaged over about 0.1 eV.", "Our list of phases has no other structure of this formula, so none was compared.", "r²SCAN puts the magnetic metals Cr, Fe and Co too low in energy beside many of their compounds, so one that has been made can seem unstable, most of all where that element is among its competing phases. In our tests, the formation energies of CoSb, Co₂P, Zr₂Co, HfCo₂, FeGe, FeSi and Cr₃Si lay about 0.1 to 0.2 eV per atom above measured ones, but those of Pt's alloys with Cr or Fe (CrPt₃, FePt, FePt₃ and Fe₃Pt) lay about as far below.", "r²SCAN can give a metal moments that are too large, or that the real one lacks, and can choose the wrong order."], "structure": {"cell": {"a": 6.545}, "sites": [["Hf", "4a", 0, 0, 0], ["Zr", "4b", 0.5, 0.5, 0.5], ["Mn", "4c", 0.25, 0.25, 0.25], ["Fe", "4d", 0.75, 0.75, 0.75]], "relaxed_in": "r²SCAN", "before_relaxation": {"source": "a calculated one from the Alexandria database", "space_group": "F-43m", "cell": {"a": 6.323}, "sites": [["Hf", "4a", 0, 0, 0], ["Zr", "4b", 0.5, 0.5, 0.5], ["Mn", "4c", 0.25, 0.25, 0.25], ["Fe", "4d", 0.75, 0.75, 0.75]]}}, "values": {"formation_energy_eV_per_atom": -0.03, "energy_above_hull_meV_per_atom": 140, "cohesive_energy_eV_per_atom": 5.02, "band_gap_eV": 0.0, "states_at_fermi_level_per_eV_per_atom": 1.05, "unenhanced_sommerfeld_coefficient_mJ_per_K2_per_mol_of_atoms": 2.48, "density_g_per_cm3": 9.01, "volume_Å3_per_atom": 17.52, "magnetic_order": "ferrimagnetic", "kind_of_order_is_decided_in_this_method": true, "net_moment_μB_per_formula_unit": 3.78, "formation_energy_with_spin_orbit_eV_per_atom": -0.036, "band_gap_with_spin_orbit_eV": 0.0, "states_at_fermi_level_with_spin_orbit_per_eV_per_atom": 0.99, "dimensions_of_bonding": 3, "is_polar": false, "nearest_neighbours_Å": {"Hf–Mn": 2.83, "Zr–Fe": 2.83, "Zr–Mn": 2.83}, "neighbours": {"Hf": "4 Mn at 2.83 Å, 4 Fe at 2.83 Å and 6 Zr at 3.27 Å", "Zr": "4 Mn at 2.83 Å, 4 Fe at 2.83 Å and 6 Hf at 3.27 Å", "Mn": "4 Zr at 2.83 Å, 4 Hf at 2.83 Å and 6 Fe at 3.27 Å", "Fe": "4 Zr at 2.83 Å, 4 Hf at 2.83 Å and 6 Mn at 3.27 Å"}, "lowest_mixture_of_other_formulas": [{"formula": "HfFe2", "space_group": "Fd-3m", "share_of_atoms": 0.375, "formation_energy_eV_per_atom": -0.256, "structure_is_from": "the Materials Project"}, {"formula": "HfZr2", "space_group": "P6/mmm", "share_of_atoms": 0.25, "formation_energy_eV_per_atom": -0.03, "structure_is_from": "OQMD"}, {"formula": "ZrMn2", "space_group": "P6_3/mmc", "share_of_atoms": 0.25, "formation_energy_eV_per_atom": -0.171, "structure_is_from": "the Materials Project"}, {"formula": "HfMn2", "space_group": "P6_3/mmc", "share_of_atoms": 0.125, "formation_energy_eV_per_atom": -0.192, "structure_is_from": "the Materials Project"}], "energy_above_that_mixture_meV_per_atom": 140}, "notes_on_the_results": {"notes": ["The formation energy is relative to hcp Hf, ω-Zr (lower in r²SCAN than its usual form), antiferromagnetic δ-Mn (lower in r²SCAN than its usual form) and ferromagnetic bcc Fe."]}, "run_times": {"relaxation_and_ground_state": ["The learned potential PET-OMat, first guess at the structure, which DFT may not use (4 atoms): 7 s on 4 vCPUs (AMD EPYC).", "r²SCAN single point, 4 runs (4 atoms, spin-polarised): from 15 s (5×5×5 k-mesh) to 25 s (8×8×8 k-mesh, light settings) on 4 vCPUs (Intel Xeon), summing to 84 s.", "r²SCAN relaxation (4 atoms, 9×9×9 k-mesh, spin-polarised, 5 steps): 28 s on 4 vCPUs (Intel Xeon).", "r²SCAN relaxation, 3 runs (spin-polarised): from 16 s (4 atoms, 15×15×15 k-mesh, 4 steps) to 29 s (8 atoms, 256 k-points, 8 steps) on 16 vCPUs (AMD EPYC), summing to 63 s.", "r²SCAN single point, 14 runs (spin-polarised): from 8 s (4 atoms, 8×8×8 k-mesh, light settings) to 70 s (8 atoms, 640 k-points) on 4 vCPUs (Intel Xeon), summing to 8.4 min.", "r²SCAN single point with band energies (4 atoms, 15×15×15 k-mesh, bands at 108 k-points, spin-polarised): 36 s on 4 vCPUs (AMD EPYC).", "r²SCAN single point with density of states (4 atoms, 2,000 k-points, spin-polarised): 42 s on 4 vCPUs (Intel Xeon).", "r²SCAN+SOC single point with density of states (4 atoms, 2,000 k-points): 41 s on 16 vCPUs (AMD EPYC).", "Together these used 75 vCPU-minutes."]}}